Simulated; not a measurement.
{"formula": "VC10N2H8F3", "space_group": "I222", "property": "magnetic ground state among collinear orders", "method": {"name": "r²SCAN+rVV10", "program": "dft", "known_error": "On insulators without a U in our tests, it told rightly whether a magnet has a net moment or is an antiferromagnet in 124 of 135, missed measured ordered moments by 0.4 μB on average, and gave an order to 9 of 22 that really have none. Its competing phases and elements may have used any of our builds. Put on one zero, their energies agreed within 0.13 meV per atom in nine of ten, but about one magnetic run in fifty ended in another state."}, "notes": ["The moments are spins alone, and a site's is that within a sphere whose radius is about 0.4 of its atom's shortest bond.", "Without a U, the gap in r²SCAN+rVV10 of a compound with moments on an open d shell can be several times too narrow."], "caution": "Some of these results are doubtful; see the notes after them.", "values": {"magnetic_order": "antiferromagnetic", "kind_of_order_is_decided_in_this_method": true, "net_moment_μB_per_formula_unit": 0.0, "site_moments_μB": {"V": [1.39, -1.39]}, "list_of_orders": [{"order": "the ground state's order (spins opposed in all of the V–V pairs at 3.85 Å and half at 8.00 Å)", "energy_meV_per_magnetic_atom": -23}, {"order": "spins opposed in none of the V–V pairs at 3.85 Å and half at 8.00 Å", "energy_meV_per_magnetic_atom": -3.1}, {"order": "parallel spins", "energy_meV_per_magnetic_atom": 0}, {"order": "spins opposed in none of the V–V pairs at 3.85 Å and all at 8.00 Å", "energy_meV_per_magnetic_atom": 0.1}]}, "structure": {"cell": {"a": 3.846, "b": 10.69, "c": 11.283}, "sites": [["N", "4i", 0, 0, 0.1877], ["H", "8k", 0.1985, 0.1888, 0.4164], ["H", "8k", 0.1913, 0.1794, 0.1954], ["V", "2a", 0, 0, 0], ["C", "4i", 0, 0, 0.4348], ["C", "8k", 0.1066, 0.1008, 0.2487], ["C", "8k", 0.1069, 0.1054, 0.3712], ["F", "2b", 0.5, 0, 0], ["F", "4g", 0, 0.1743, 0]], "relaxed_in": "r²SCAN+rVV10", "starting_structure": "a measured one from the Crystallography Open Database"}, "ground_state": {"method": "r²SCAN+rVV10", "program": "dft", "energy_above_hull_meV_per_atom": 182}, "notes_on_the_results": {"notes": ["By their coarse meshes of k-points, the list's energies can be several meV off.", "Spins are opposed in all of the V–V pairs at 3.85 Å. The spins form alternating (101) layers, 3.6 Å apart. The pairs that F bridges at over 140° are V–F–V at 3.85 Å (180°), all opposed.", "This is the lowest state found from five collinear starts. The list's distances and energies, per V, are from rougher runs with fewer k-points, on the structure relaxed from parallel spins. With the two compared states relaxed and with the full k-points, this state lies 23 meV per V below parallel spins. The list leaves out the state without moments, which lies at +1196.", "Other spin states of V were relaxed from the one that is given, of a net 2 μB per V, with any net moment held. They kept its symmetry, so another distortion could lower them. The state without spin polarisation lies 1044 meV per V higher, and has no gap, so it may well need such a distortion."]}}